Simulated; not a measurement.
{"formula": "Ni2B", "space_group": "I4/mcm", "property": "dilute substitutional solute", "of": {"solute": "Al"}, "method": {"name": "r²SCAN supercell, relaxed in a fixed cell and corrected for its strain", "program": "dft", "known_error": "In pure non-magnetic metals, plain r²SCAN missed 22 measured heats of solution by 0.13 eV on average and up to 0.5, 32 changes of volume by 0.6 Å³ and up to 3.8, with transition metals' the worst, and 18 bindings with a vacancy by 0.07 eV and up to 0.2, and all three heats at saturation were 0.3 to 0.7 eV too high; no compound was checked."}, "notes": ["One atom of Al took the place of one of Ni or B in a supercell of 96 atoms that repeats every 9.9 Å, and the atoms were relaxed in the fixed cell. Each of two unlike sites was calculated."], "caution": "The crystal's structure or ground state is in some doubt; see the notes after the results.", "structure": {"cell": {"a": 4.927, "c": 4.215}, "sites": [["Ni", "8h", 0.169, 0.669, 0], ["B", "4a", 0, 0, 0.25]], "relaxed_in": "r²SCAN", "starting_structure": "a measured one from the Crystallography Open Database"}, "values": {"replaces": "Ni", "heat_of_solution_from_its_element_eV": -0.96, "chemical_potential_of_the_replaced_atom_for_that_heat_from_its_element_eV": -0.31, "heat_of_solution_at_saturation_eV": 0.32, "change_of_volume_Å3_per_solute_atom": 3.1}, "ground_state": {"method": "r²SCAN", "program": "dft", "energy_above_hull_meV_per_atom": 0, "magnetic_order": "none"}, "notes_on_the_results": {"notes": ["Its heat of solution on Ni is −0.96 eV, counted from fcc Al (space group Fm-3m), so dissolving it gives off heat. That is for the growth of the host that favours the solute most, with a chemical potential, counted from the element at 0 K, of −0.31 eV for Ni, in equilibrium with solid Ni₄B₃ from the Materials Project. The heat would be 0.36 eV on B, in the growth that favours each. So those differences needn't be site preferences. The Al prefers the site of Ni to that of B by 1.73 eV where the host is grown poorest in Ni, and the site of Ni to that of B by 1.12 eV where it is poorest in B. At saturation the heat on Ni is 0.32 eV, with chemical potentials, counted from the elements at 0 K, of −1.28 eV for Al and −0.31 eV for Ni, in equilibrium with solid Ni₄B₃ from the Materials Project and solid Ni₂₀Al₃B₆ from the Materials Project. The higher the heat at saturation, the less dissolves.", "With the Al on Ni, relaxing moves the nearest atoms: 4 B by 0.16 Å outwards; 3 Ni by 0.04 Å inwards on average. The Al ends 0.08 Å off the site, and as nearest neighbours has 11 Ni at 2.28 to 2.65 Å and 4 B at 2.30 Å. By the cell's stress and the host's bulk modulus, each atom of Al would swell the crystal by 3.1 Å³, or 36% of a mean atom's volume. This state has no moments, and no run started with one on the solute.", "On B the Al would change the volume by +9.4 Å³, and has 2 B at 2.21 Å and 8 Ni at 2.25 Å.", "No site between the atoms was calculated. Each cell was relaxed again after the Al had been pushed 0.3 Å off its place, so that no symmetry could hold it. That gained no more than 0.02 eV. A lower form may still have been missed. Zero-point motion and the entropy of vibrations are left out.", "The remaining notes are on the crystal's structure and ground state.", "Learned potentials relaxed some other structures of this formula and put them higher, and DFT didn't calculate them, so one may still be lower."]}, "run_times": {"this_property": ["Choice of a supercell: 6 s on 16 vCPUs (Intel Xeon).", "r²SCAN single point, 7 runs: from 26 s (6 atoms, 3,200 k-points) to 5.8 min (96 atoms, 200 k-points) on 16 vCPUs (AMD EPYC), summing to 16 min.", "r²SCAN relaxation in a fixed cell, 6 runs (96 atoms, 3×3×3 k-mesh): from 71 s (4 steps) to 3.6 min (5 steps) on 16 vCPUs (AMD EPYC), summing to 14 min.", "Together these used 8.0 vCPU-hours.", "Its runs, timed or not, include those on the perfect crystal, but not any shared ones behind its elements' energies and its competing phases."]}}